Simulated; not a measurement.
{"formula": "C14H8N2O4", "space_group": "Pc", "property": "electric field gradients and quadrupole couplings", "method": {"name": "r²SCAN+rVV10", "program": "dft", "known_error": "In our tests on 74 crystals, 83 quadrupole couplings of various elements lay typically 10% from the measured ones, and within 25% four times in five, though small ones can be far off."}, "notes": ["The gradients are for atoms at rest. Vzz is the tensor's principal value of largest size. A coupling is the size of eQVzz/h, for the isotope's tabulated quadrupole moment Q (Stone, IAEA, INDC(NDS)-0833, 2021). A site's number counts its element's sites in the structure's order.", "Our tests had no ²H, and no ¹⁴N in a molecule. Where water or a CH₃, NH₃ or NH₄ group turns, a measured coupling is an average, and can be far smaller.", "The remaining notes are on the crystal's structure and ground state.", "In a crystal of molecules, the gap in r²SCAN+rVV10 was typically 35 to 45% narrower than by G₀W₀ in our tests."], "caution": "Some of these results are doubtful; see the notes after them.", "values": {"sites": {"C1": {"Vzz_1e21_V_per_m2": 3.39, "asymmetry": 0.86}, "C2": {"Vzz_1e21_V_per_m2": 2.27, "asymmetry": 0.72}, "C3": {"Vzz_1e21_V_per_m2": 3.38, "asymmetry": 0.04}, "C4": {"Vzz_1e21_V_per_m2": 3.62, "asymmetry": 0.19}, "C5": {"Vzz_1e21_V_per_m2": 3.41, "asymmetry": 0.05}, "C6": {"Vzz_1e21_V_per_m2": 3.15, "asymmetry": 0.1}, "C7": {"Vzz_1e21_V_per_m2": 3.15, "asymmetry": 0.28}, "C8": {"Vzz_1e21_V_per_m2": 3.79, "asymmetry": 0.27}, "C9": {"Vzz_1e21_V_per_m2": -2.97, "asymmetry": 0.81}, "C10": {"Vzz_1e21_V_per_m2": -2.83, "asymmetry": 0.25}, "C11": {"Vzz_1e21_V_per_m2": 3.39, "asymmetry": 0.87}, "C12": {"Vzz_1e21_V_per_m2": 3.09, "asymmetry": 0.29}, "C13": {"Vzz_1e21_V_per_m2": 2.31, "asymmetry": 0.69}, "C14": {"Vzz_1e21_V_per_m2": 3.42, "asymmetry": 0.12}, "H1": {"Vzz_1e21_V_per_m2": 2.83, "asymmetry": 0.05, "isotope": "2H", "quadrupole_coupling_size_MHz": 0.196, "highest_NQR_line_MHz": 0.149}, "H2": {"Vzz_1e21_V_per_m2": 2.86, "asymmetry": 0.05, "isotope": "2H", "quadrupole_coupling_size_MHz": 0.197, "highest_NQR_line_MHz": 0.151}, "H3": {"Vzz_1e21_V_per_m2": 2.76, "asymmetry": 0.05, "isotope": "2H", "quadrupole_coupling_size_MHz": 0.191, "highest_NQR_line_MHz": 0.146}, "H4": {"Vzz_1e21_V_per_m2": 2.9, "asymmetry": 0.04, "isotope": "2H", "quadrupole_coupling_size_MHz": 0.2, "highest_NQR_line_MHz": 0.152}, "H5": {"Vzz_1e21_V_per_m2": 2.83, "asymmetry": 0.07, "isotope": "2H", "quadrupole_coupling_size_MHz": 0.196, "highest_NQR_line_MHz": 0.15}, "H6": {"Vzz_1e21_V_per_m2": 2.76, "asymmetry": 0.05, "isotope": "2H", "quadrupole_coupling_size_MHz": 0.191, "highest_NQR_line_MHz": 0.146}, "H7": {"Vzz_1e21_V_per_m2": 2.81, "asymmetry": 0.04, "isotope": "2H", "quadrupole_coupling_size_MHz": 0.194, "highest_NQR_line_MHz": 0.148}, "H8": {"Vzz_1e21_V_per_m2": 2.84, "asymmetry": 0.06, "isotope": "2H", "quadrupole_coupling_size_MHz": 0.196, "highest_NQR_line_MHz": 0.15}, "O1": {"Vzz_1e21_V_per_m2": -15.7, "asymmetry": 0.08, "isotope": "17O", "quadrupole_coupling_size_MHz": 9.74, "highest_NQR_line_MHz": 2.92}, "O2": {"Vzz_1e21_V_per_m2": -15.8, "asymmetry": 0.1, "isotope": "17O", "quadrupole_coupling_size_MHz": 9.77, "highest_NQR_line_MHz": 2.92}, "O3": {"Vzz_1e21_V_per_m2": -22.1, "asymmetry": 0.68, "isotope": "17O", "quadrupole_coupling_size_MHz": 13.7, "highest_NQR_line_MHz": 3.83}, "O4": {"Vzz_1e21_V_per_m2": -22.3, "asymmetry": 0.66, "isotope": "17O", "quadrupole_coupling_size_MHz": 13.8, "highest_NQR_line_MHz": 3.86}, "N1": {"Vzz_1e21_V_per_m2": -2.58, "asymmetry": 0.03, "Vzz_axis": "at 62° to its shortest bond (to O)", "isotope": "14N", "quadrupole_coupling_size_MHz": 1.28, "highest_NQR_line_MHz": 0.967}, "N2": {"Vzz_1e21_V_per_m2": -7.23, "asymmetry": 0.22, "Vzz_axis": "at 88° to its shortest bond (to C)", "isotope": "14N", "quadrupole_coupling_size_MHz": 3.57, "highest_NQR_line_MHz": 2.87}}}, "structure": {"cell": {"a": 6.598, "b": 3.601, "c": 23.713, "beta": 101.1}, "sites": [["C", "2a", 0, 0.0423, 0], ["C", "2a", 0.0631, -0.0162, 0.563], ["C", "2a", 0.0983, 0.0889, 0.6793], ["C", "2a", 0.2466, 0.1177, 0.0983], ["C", "2a", 0.262, 0.06, 0.1572], ["C", "2a", 0.3556, 0.1051, 0.3652], ["C", "2a", 0.4424, 0.2537, 0.3214], ["C", "2a", 0.4749, 0.053, 0.4197], ["C", "2a", 0.6518, 0.3395, 0.3332], ["C", "2a", 0.683, 0.1519, 0.4305], ["C", "2a", 0.7317, 0.23, 0.5367], ["C", "2a", 0.7755, 0.2923, 0.3871], ["C", "2a", 0.9005, 0.1371, 0.585], ["C", "2a", 0.9134, 0.1903, 0.6433], ["H", "2a", 0.1133, 0.1304, 0.7252], ["H", "2a", 0.1942, 0.027, 0.357], ["H", "2a", 0.3719, 0.2382, 0.0809], ["H", "2a", 0.3517, 0.3033, 0.279], ["H", "2a", 0.4038, 0.1342, 0.1862], ["H", "2a", 0.4067, 0.0655, 0.9536], ["H", "2a", 0.787, 0.3073, 0.6606], ["H", "2a", 0.9356, 0.3759, 0.3952], ["O", "2a", 0.0906, 0.176, 0.9651], ["O", "2a", 0.5697, 0.3867, 0.5369], ["O", "2a", 0.6306, 0.4081, 0.7429], ["O", "2a", 0.9338, 0.4614, 0.7968], ["N", "2a", 0.7454, 0.4994, 0.2879], ["N", "2a", 0.8, 0.1124, 0.4865]], "relaxed_in": "r²SCAN+rVV10", "starting_structure": "a measured one from the Crystallography Open Database"}, "ground_state": {"method": "r²SCAN+rVV10", "program": "dft", "energy_above_hull_meV_per_atom": 346, "magnetic_order": "none"}, "notes_on_the_results": {"notes": ["By Löwdin's projections, N1's p orbital along the axis of Vzz holds 1.13 electrons, and the two across it 1.06 each on average; N2's p orbital along the axis of Vzz holds 1.56 electrons, and the two across it 1.20 each on average. These counts move charge from anions to cations, so they compare only between sites with like neighbours, and to about 0.03 electron. In our tests such counts followed large changes of a gradient, but not always those of about 10%.", "Where the asymmetry is near 1, Vzz's sign and axis say little."]}, "run_times": {"this_property": ["r²SCAN+rVV10 single point with electric field gradients (56 atoms, 80 k-points): 21 s on 16 vCPUs (AMD EPYC).", "r²SCAN+rVV10 single point (56 atoms, 80 k-points): 38 s on 16 vCPUs (AMD EPYC).", "Together these used 16 vCPU-minutes."]}}